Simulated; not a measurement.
{"formula": "YOF", "space_group": "Pnma", "property": "point defect", "of": {"defect": "interstitial F"}, "method": {"name": "HSE06 supercell at one k-point, with the atoms held where r²SCAN left them after a search in PBEsol, and corrected for its size", "program": "VASP 6.6.1, with our DFT code for the band gap and the permittivities, and pydefect 0.10.1 for the correction", "known_error": "This sort of defect wasn't checked systematically, but donors' levels deeper than 0.1 eV were 0.3 eV from measured ones on average, and anion vacancies' 0.5 eV; it binds localised holes less deeply than our study in r²SCAN, by up to 2 eV in the widest gaps."}, "notes": ["Charges from +1 to −1 were calculated, in a supercell of 96 atoms whose images lie 11.0 Å apart. There, at one mean-value k-point, away from Γ, VASP relaxed nine defect structures with PBEsol, and then, with r²SCAN, the best at each charge that the defect held. A relaxation stops, often at its first step in the second functional, once it is predicted to gain under 4 meV more in the first or 8 meV in the second, and that gain is counted. One that runs out of steps may have up to 50 meV left. The size correction (after Kumagai and Oba) uses a static permittivity of 8.4 to 13.8 by axis.", "The remaining notes are on the crystal's structure and ground state.", "The gap in r²SCAN is typically 20 to 30% too narrow, by our tests."], "caution": "Some of these results are doubtful; see the notes after them.", "values": {"host_band_gap_eV": 6.66, "stable_charges": [0, -1], "further_charges_may_be_stable": true, "transition_levels": [{"charges": "0/-1", "above_valence_band_eV": 0.68, "below_conduction_band_eV": 5.97}]}, "structure": {"cell": {"a": 10.961, "b": 3.697, "c": 4.064}, "sites": [["Y", "4c", 0.1014, 0.25, 0.2467], ["O", "4c", 0.0165, 0.25, 0.7449], ["F", "4c", 0.2736, 0.25, 0.5884]], "relaxed_in": "r²SCAN", "starting_structure": "a calculated one from the Alexandria database"}, "ground_state": {"method": "r²SCAN", "program": "our DFT code", "energy_above_hull_meV_per_atom": 19, "magnetic_order": "none"}, "notes_on_the_results": {"notes": ["VASP then ran HSE06 on three of the defect's structures and on the perfect cell, with the atoms held. Those are the states that were stable in r²SCAN or might become so, and the hybrid hasn't tested any other charge. The valence-band top is the perfect cell's highest level, moved by r²SCAN's step from its k-point to the true top, and the gap of 6.7 eV is HSE06's by our DFT code.", "As the Fermi level rises through the gap, the defect's charge goes from 0 to −1. (0/−1) lies 0.68 eV above the valence-band top and 5.97 eV below the conduction-band bottom. No positive state was found to be stable in the gap (but no starting structure put a second hole into the first one's distortion).", "Counting from the valence-band top, the study from r²SCAN's energies, in the same gap, has (0/−1) at 1.17 eV. That study's energy at a charge of 0 isn't plain r²SCAN's, whose self-interaction tends to spread a carrier. The trapped hole's energy is taken from its orbital, as calculated in the same structure without that carrier.", "At a charge of −1, it has 3 Y at 2.35 Å, 4 F at 2.36 to 2.55 Å and 3 O at 2.65 to 2.74 Å. At a charge of 0, with one unpaired electron and 83% of the atoms' spin on one O, it has 4 Y at 2.33 to 2.42 Å, 5 O at 2.67 to 2.74 Å and 1 F at 2.70 Å, and one O atom has moved 2.7 Å away from it.", "With self-interaction taken out, the study in r²SCAN traps a hole 1.17 eV from the valence-band top, at a charge of 0. Methods can differ by half an eV or more on such a carrier, even on one structure.", "Each charge's spin was chosen at a k-point that splits degenerate levels, and in PBEsol unless another came close there, so a higher one may be the true one. Only its likeliest places were calculated, so a lower one may have been missed. At a charge of 0 it has pushed one O so far that it may have taken that atom's site, and left that atom as the interstitial. The two may then cost less apart. Only the nearest neighbours are listed, so longer bonds may be left out.", "HSE06 often makes so wide a gap too narrow, by a few tenths of an eV or, in the widest, by over 2 eV, so levels may lie further from one edge or both than is given, and one just inside the true gap may be missed.", "The remaining notes are on the crystal's structure and ground state.", "The crystal lies 19 meV per atom above another structure of this formula, a measured one (COD 2106385) in space group R-3m."]}, "run_times": {"this_property": ["Our DFT code, r²SCAN single point (12 atoms, 60 k-points): 7 s on 4 vCPUs (AMD EPYC).", "Our DFT code, HSE06 single point (12 atoms, 36 k-points): 25 s on 16 vCPUs (AMD EPYC).", "Our DFT code, r²SCAN single point with band energies (12 atoms, 120 k-points, bands at 4 k-points): 13 s on 4 vCPUs (AMD EPYC).", "Our DFT code, r²SCAN DFPT Γ-point phonons, permittivity and Born charges with their ground state (12 atoms, 60 k-points, further k-points of its own for the field's response): 19 s on 16 vCPUs (AMD EPYC).", "pydefect, finite-size charge corrections, 19 runs: 2 to 4 s each on 4 vCPUs, summing to 48 s.", "Its runs, timed or not, include those on the perfect crystal, and the semilocal search for the defect's structures."]}}